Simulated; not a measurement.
{"formula": "ZrAl8C7", "space_group": "R-3m", "property": "a calculation that gave no result", "of": {"calculation": "the Boltzmann equation for a metal", "settings": {"spin-orbit": false, "functional": "r2SCAN"}}, "method": {"name": "An attempt at harmonic phonons and their coupling to the electrons by linear response in r²SCAN, without spin–orbit coupling, and then at the Boltzmann equation", "program": "dft"}, "caution": "The crystal's structure or ground state is in some doubt; see the notes after the results.", "structure": {"cell": {"a": 3.343, "c": 57.826}, "sites": [["Zr", "3a", 0, 0, 0], ["Al", "6c", 0, 0, 0.1839], ["Al", "6c", 0, 0, 0.2544], ["Al", "6c", 0, 0, 0.3733], ["Al", "6c", 0, 0, 0.4438], ["C", "3b", 0, 0, 0.5], ["C", "6c", 0, 0, 0.217], ["C", "6c", 0, 0, 0.3095], ["C", "6c", 0, 0, 0.4066]], "relaxed_in": "r²SCAN", "starting_structure": "a calculated one from the Materials Cloud three-dimensional crystals database, as copied in the data set Massive Atomic Diversity"}, "ground_state": {"method": "r²SCAN", "program": "dft", "energy_above_hull_meV_per_atom": 11, "magnetic_order": "none"}, "notes_on_the_results": {"notes": ["No value is given. The calculation couldn't be completed. There were 2 runs, in which the phonons' mesh, the k-points and the Fermi surface's mesh stood for supercells of the following widths. At 13, 27 and 80 Å, the run couldn't be completed. At 17, 33 and 100 Å, the same happened.", "The remaining notes are on the crystal's structure and ground state.", "The ground state's bands, in r²SCAN, touch or overlap only slightly, and that functional can close a real gap."]}, "run_times": {"this_calculation": ["r²SCAN single point (16 atoms, 49 k-points): 5 s on 4 vCPUs (AMD EPYC).", "r²SCAN single point (16 atoms, 529 k-points): 6 s on 16 vCPUs (AMD EPYC).", "r²SCAN relaxation, 2 runs (16 atoms): 5 s (121 k-points, 4 steps) and 7 s (256 k-points, 3 steps) on 16 vCPUs (AMD EPYC).", "r²SCAN DFPT electron–phonon coupling with its ground state, Boltzmann resistivity and Eliashberg equations, stopped by an error, 2 runs (16 atoms): 55 min (128 k-points, 16-point q-mesh) and 7.0 h (200 k-points, 25-point q-mesh) on 60 vCPUs (Intel Xeon).", "Together these used 473 vCPU-hours."]}}